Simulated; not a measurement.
{"film": "amorphous In–Ga–Zn oxide (In:Ga:Zn = 10:1:1)", "defect": "one added H", "method": "Plane-wave PAW DFT in VASP 6.6.1, with the potentials In_d, Ga_d_GW, Zn, O and H, at 450 eV, in a periodic amorphous cell of about 72 metal atoms, made self-consistent at the one k-point (¼, ¼, ¼). Each run begins with a rough one in PBEsol, which in a charged cell gives a BRMIX warning, as it starts from neutral atoms. Every run is a single point at a structure that r²SCAN relaxed in our DFT code, in a cell that a learned potential had quenched. A defect's structure is a minimum from a search about one site. It needn't be the lowest there, nor its charge the stable one. The cell has one defect for about 100 O, and a uniform background cancels any charge. Its O are matched to the perfect film's by the least movement, which also names any vacant site, and a distance from the defect is from the nearest of that site and its H. r²SCAN and LAK are meta-GGAs, and HSE06 is a screened hybrid. A quadrupole coupling, as NMR sees it, is C_Q = eQV_zz/h, where V_zz is the largest principal value in size of the electric field gradient at the nucleus, with the atoms at rest and no spin. η is that tensor's asymmetry, from 0 to 1, and near 1 the sign of C_Q means little. Q is 2.85783 for ²H, −25.58 for ¹⁷O, 772 for ¹¹⁵In, 107 for ⁷¹Ga and 122 for ⁶⁷Zn, in mb (Pyykkö, Mol. Phys. 116, 1328, 2018), the last good to 8%. The cores are frozen, so their polarisation is left out. The atoms described are any H, any hydroxyl's O, the nearest metal to any H on metal and, where electrons are trapped, the nearby metal or pair of metals whose spheres gain most s electrons in r²SCAN. Beside an H, those must also match the metals that hold the electrons in our DFT code. If that leaves no O or no metal, the most changed one is added, which is that within 4 Å whose 1s level the defect moves most, up or down. In, Ga and Zn count as bonded to O within 2.65, 2.35 and 2.5 Å, and to H within 2.45, 2.2 and 2.25, and H to O within 1.3.", "film's_making": "The film is modelled by 7 cubic, periodic and stoichiometric cells of 177 atoms, with no surface and no hydrogen of their own. A learned potential cooled each from a melt, at 30 K/ps from 1,900 to 700 K, at no pressure. Most compositions were cooled more slowly, but those like this one then tend to crystallise. 1 more of this film's cells was dropped for beginning to crystallise. r²SCAN relaxed the cells to zero pressure, though a cube keeps a shear stress of about 1 GPa, and aged them: it put a vacancy (neutral, and +2) or a proton at each O, or a hydride beside each metal atom, relaxed, undid that and relaxed again, and kept any form that was over 0.04 eV lower with no O–O or metal–metal bond. A wider search can still find lower ones. A sputtered or ALD film isn't made so, and its structure may differ.", "known_errors": "Against PySCF's r²SCAN with all electrons in 11 small molecules, the gradients at In, Ga and Zn were on average 10 to 12% too small with the usual potentials, and 2 to 4% with semicore ones, which free the next s and p shells. With either they were about 4% too small at O, and 3% too large at H. In four cells of amorphous InGaZnO₄, semicore potentials raised In's by 10%, Ga's by 9% and Zn's by 4%. No value here is corrected for that. In five defects' cells with the usual potentials, a cutoff of 600 eV or four k-points moved an element's in r²SCAN by under 1% on average. No larger cell was tried, and no second code has repeated a film.", "lab_check": "Against seven measured couplings of Zn, Ga and O in crystalline oxides and hydroxides, r²SCAN's median miss was 20%, which misses our bar of 15%, LAK's 20% and HSE06's 18%. r²SCAN's were 20 to 26% too small at three Ga, 43% at the one Zn, and up to 17% too large at three O. With semicore potentials, which we tried afterwards, its median miss was 18%. We found none at In or H, or in a film.", "series": "Quadrupole couplings: added H atoms in amorphous In–Ga–Zn oxide (In:Ga:Zn = 10:1:1)", "cell": {"name": "cell 6, site 133", "atoms_with_no_defect": "In60 Ga6 Zn6 O105", "side_Å": 13.31, "film's_density_g/cm³": 6.57}, "charge": "+1", "hydrogen_is": "a hydroxyl", "atoms_within_4_Å_of_the_defect_or_described_below,_by_their_numbers_in_this_cell,_xyz_in_Å": "H 177: 0.00 0.00 0.00; O 112: -0.69 0.03 -0.70; O 175: 1.61 0.74 0.19; In 11: 0.95 1.13 -1.88; In 2: -2.07 -1.58 -0.42; O 74: -1.19 1.82 1.59; In 7: -1.99 1.83 -0.31; In 57: 0.78 2.40 1.30; O 116: 1.63 -2.22 0.87; O 129: 0.15 2.86 -0.80; O 151: 1.30 -0.97 -2.62; In 18: 1.41 -2.56 -1.16; O 110: -0.63 -2.78 -1.78; O 133: -2.53 -1.10 1.94; O 130: -3.45 0.23 -0.25; In 45: 3.56 1.08 0.68; In 8: -2.05 0.73 3.12; O 81: -1.85 -3.39 0.61", "about_this_form": ["A wider search in r²SCAN has since found a lower form at this site and charge."], "nuclei": [{"nucleus": "²H of atom 177", "is": "a hydroxyl's H", "neighbours_(and_how_many_O_each_metal_has)": "nearest O at 0.989 and 1.79 Å; its O has In at 2.14 Å (6 O), In at 2.25 Å (6 O), In at 2.30 Å (6 O)", "C_Q_MHz": {"r²SCAN": 0.225, "LAK": 0.223, "HSE06": 0.227}, "η": {"r²SCAN": 0.06, "LAK": 0.06, "HSE06": 0.06}}, {"nucleus": "¹⁷O of atom 112", "is": "a hydroxyl's O", "neighbours_(and_how_many_O_each_metal_has)": "In at 2.14 Å (6 O), In at 2.25 Å (6 O), In at 2.30 Å (6 O); H at 0.989 Å", "from_the_defect_Å": 0.99, "in_the_perfect_film": "In at 2.12 Å (6 O), In at 2.15 Å (6 O), In at 2.15 Å (6 O), In at 2.49 Å (6 O)", "moved_from_there_Å": 0.91, "in_the_perfect_film_in_r²SCAN": {"C_Q_MHz": -3.31, "η": 0.41}, "C_Q_MHz": {"r²SCAN": 4.97, "LAK": -5.23, "HSE06": 5.02}, "η": {"r²SCAN": 0.98, "LAK": 0.91, "HSE06": 0.93}}, {"nucleus": "¹¹⁵In of atom 11", "is": "the most changed metal within 4 Å", "neighbours": "O at 2.09, 2.17, 2.19, 2.21, 2.25 and 2.30 Å; nearest metal In at 3.12 Å", "from_the_defect_Å": 2.39, "in_the_perfect_film": "O at 2.13, 2.15, 2.16, 2.20, 2.21 and 2.23 Å; nearest metal In at 3.20 Å", "moved_from_there_Å": 0.08, "in_the_perfect_film_in_r²SCAN": {"C_Q_MHz": 91, "η": 0.98}, "C_Q_MHz": {"r²SCAN": 118, "LAK": 116, "HSE06": 127}, "η": {"r²SCAN": 0.23, "LAK": 0.22, "HSE06": 0.22}}], "other_atoms_within_4_Å": {"columns": "the atom (and its neighbours), its distance from the defect in Å, C_Q in MHz in the perfect film in r²SCAN, the same here in r²SCAN, LAK and HSE06, and η here in r²SCAN", "rows": ["O 175 (In3) 1.79 4.24 3.82 3.53 3.99 0.61", "In 2 (6 O) 2.64 -199 183 181 192 0.74", "O 74 (In3) 2.69 4.86 4.35 3.91 4.66 0.47", "In 7 (6 O) 2.72 262 -251 -250 -266 0.90", "In 57 (6 O) 2.84 167 166 164 177 0.46", "O 116 (In3) 2.89 4.81 4.47 4.14 4.70 0.95", "O 129 (In3Ga) 2.98 -2.76 -2.72 -2.58 -2.81 0.76", "O 151 (In4) 3.08 2.08 -2.43 -2.25 -2.62 0.90", "In 18 (5 O) 3.15 -190 -159 -156 -169 0.77", "O 110 (In4) 3.36 2.48 2.86 2.72 2.96 0.93", "O 133 (In4) 3.38 -2.21 -1.74 -1.56 -1.88 0.52", "O 130 (In4) 3.47 1.43 1.35 -1.24 1.45 0.92", "In 45 (4 O) 3.79 -232 -216 -213 -229 0.70", "In 8 (6 O) 3.81 -211 212 210 223 0.90", "O 81 (In3, was In4) 3.91 3.38 3.94 3.49 4.29 0.22"]}, "run_times": ["r²SCAN ground state, with core levels and field gradients, in VASP, 2 runs (177 to 178 atoms): 445 to 793 s each on 16 vCPUs (AMD EPYC).", "LAK ground state, with core levels and field gradients, in VASP (178 atoms): 1,143 s on 16 vCPUs (AMD EPYC).", "HSE06 ground state, with core levels and field gradients, in VASP (178 atoms): 2,276 s on 16 vCPUs (AMD EPYC)."]}